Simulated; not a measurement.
{"formula": "Cs2HgB9Se9", "space_group": "P-1", "property": "Bader charges", "method": {"name": "r²SCAN, with Bader's analysis of the density", "program": "our DFT code", "known_error": "In our tests on over 100 crystals, our DFT code's and VASP's mean charges of an element differed by 0.01 e in the median, and by about 0.3 e at most, in perchlorates, where our DFT code's match a calculation with all the electrons."}, "notes": ["Sites are numbered by element in the order of the structure's list, and are given only where an element's atoms differ by 0.05 e or more.", "A Bader charge is not an oxidation state: in a salt it's usually smaller, and in an alloy it also counts how the atoms share the space.", "Our own script averages the atoms' charges, and gives any maximum of the density on a bond between two like atoms of a non-metal or metalloid to those atoms.", "The values leave out spin–orbit coupling.", "The remaining notes are on the crystal's structure and ground state.", "The gap in r²SCAN is typically 20 to 30% too narrow, by our tests."], "caution": "The crystal's structure or ground state is in some doubt; see the notes after the results.", "structure": {"cell": {"a": 10.106, "b": 10.971, "c": 11.26, "alpha": 101.94, "beta": 90.06, "gamma": 116.28}, "sites": [["Cs", "2i", 0.1824, 0.3475, 0.0186], ["Cs", "2i", 0.2074, 0.8319, 0.496], ["Hg", "2i", 0.3251, 0.3132, 0.5841], ["B", "2i", 0.255, 0.0906, 0.2813], ["B", "2i", 0.2561, 0.5838, 0.7906], ["B", "2i", 0.3406, 0.8773, 0.9134], ["B", "2i", 0.3405, 0.0069, 0.0387], ["B", "2i", 0.3835, 0.8738, 0.0655], ["B", "2i", 0.4214, 0.0562, 0.9046], ["B", "2i", 0.4378, 0.7285, 0.2372], ["B", "2i", 0.4874, 0.0475, 0.1494], ["B", "2i", 0.4875, 0.8397, 0.9491], ["Se", "2i", 0.1357, 0.128, 0.4032], ["Se", "2i", 0.1383, 0.3959, 0.6962], ["Se", "2i", 0.1666, 0.0247, 0.1104], ["Se", "2i", 0.1682, 0.7143, 0.8069], ["Se", "2i", 0.2656, 0.7257, 0.1543], ["Se", "2i", 0.3598, 0.1431, 0.7889], ["Se", "2i", 0.4011, 0.6034, 0.345], ["Se", "2i", 0.4506, 0.1064, 0.3216], ["Se", "2i", 0.4502, 0.6434, 0.8763]], "relaxed_in": "r²SCAN", "starting_structure": "a measured one from the Crystallography Open Database"}, "values": {"mean_charges_e": {"Cs": 0.85, "Hg": 0.42, "B": 0.5, "Se": -0.73}, "charges_of_unlike_sites_e": {"B1": 1.01, "B2": 1.0, "B3": 0.25, "B4": 0.25, "B5": 0.26, "B6": 0.24, "B7": 0.96, "B8": 0.26, "B9": 0.26, "Se1": -0.71, "Se2": -0.76, "Se3": -0.74, "Se4": -0.75, "Se5": -0.74, "Se6": -0.75, "Se7": -0.64, "Se8": -0.77, "Se9": -0.75}, "mean_basin_volumes_Å3": {"Cs": 41.4, "Hg": 30.1, "B": 7.4, "Se": 37.5}}, "ground_state": {"method": "r²SCAN", "program": "our DFT code", "energy_above_hull_meV_per_atom": 0, "magnetic_order": "none"}, "notes_on_the_results": {"notes": ["The basins leave out 5% of the cell, where the density is under 0.001 electrons per bohr³.", "The remaining notes are on the crystal's structure and ground state.", "Its volume ends 5% larger than in the measured structure from which it began, which is beyond the usual error."]}, "run_times": {"this_property": ["Our DFT code, r²SCAN single point with Bader charges (42 atoms, 48 k-points): 66 s on 16 vCPUs (AMD EPYC)."]}}